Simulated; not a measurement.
{"formula": "Zn3(BO3)2", "space_group": "P-1", "property": "surface energy and band edges", "of": {"face": "(1 1 0)", "termination": "ZnO, with ZnO2 at 0.17 Å beneath it as cut"}, "method": {"name": "r²SCAN on a slab, with HSE06 for the band edges that are marked so", "program": "dft", "known_error": "In our tests on ten faces, ionisation energies were on average 0.4 eV off in HSE06 and 0.8 in r²SCAN, and up to 1.1 and 1.7 too low (MgO), and seven faces' affinities 0.3 and 0.4 eV off on average, and up to 0.9 and 1.2; the surface energy is untested."}, "notes": ["The band edges are the crystal's own, and leave out the face's states in the gap.", "The cut breaks 6.8 Zn–O (1.95 to 2.01 Å) bonds per nm², for the two new faces together.", "The slab is bare and stoichiometric. A learned potential (PET-OMat) chose its cut and starting positions, from which r²SCAN relaxed it, with its middle held. A reconstruction may have been missed.", "The remaining notes are on the crystal's structure and ground state.", "The gap in r²SCAN is typically 20 to 30% too narrow, by our tests."], "structure": {"cell": {"a": 6.292, "b": 8.234, "c": 10.016, "alpha": 90.16, "beta": 90.25, "gamma": 73.27}, "sites": [["Zn", "2i", 0.0151, 0.2885, 0.4186], ["Zn", "2i", 0.1083, 0.0665, 0.1566], ["Zn", "2i", 0.2227, 0.1054, 0.6767], ["Zn", "2i", 0.2498, 0.4006, 0.076], ["Zn", "2i", 0.4389, 0.7171, 0.1782], ["Zn", "2i", 0.4806, 0.7221, 0.6605], ["B", "2i", 0.1572, 0.577, 0.326], ["B", "2i", 0.1829, 0.5867, 0.8247], ["B", "2i", 0.3391, 0.9006, 0.9164], ["B", "2i", 0.3354, 0.9324, 0.4131], ["O", "2i", 0.0031, 0.3081, 0.1156], ["O", "2i", 0.0257, 0.7162, 0.3915], ["O", "2i", 0.1691, 0.0088, 0.8442], ["O", "2i", 0.1813, 0.0631, 0.3497], ["O", "2i", 0.2199, 0.5932, 0.1966], ["O", "2i", 0.2288, 0.4225, 0.3894], ["O", "2i", 0.2401, 0.6161, 0.6965], ["O", "2i", 0.3053, 0.4478, 0.8945], ["O", "2i", 0.3296, 0.9042, 0.0535], ["O", "2i", 0.3273, 0.9138, 0.5495], ["O", "2i", 0.4903, 0.2136, 0.1488], ["O", "2i", 0.498, 0.1787, 0.6597]], "relaxed_in": "r²SCAN", "starting_structure": "a calculated one from the Materials Project", "slab": {"atoms": 132, "thickness_A": 16.9, "surface_cell": {"a": 8.81, "b": 10.02, "gamma": 90.0}}}, "values": {"surface_energy_J_per_m2": 0.54, "ionisation_energy_eV": 7.07, "electron_affinity_eV": 3.6, "ionisation_energy_hse06_eV": 7.98, "electron_affinity_hse06_eV": 3.13, "gap_at_face_eV": 2.83, "filled_surface_states_above_valence_top_eV": 0.65, "tensile_surface_stress_averaged_over_directions_N_per_m": -0.3, "outer_atoms_move_out_from_slab_middle_A": {"Zn": -0.38, "O": -0.02}}, "ground_state": {"method": "r²SCAN", "program": "dft", "energy_above_hull_meV_per_atom": 25, "magnetic_order": "none"}, "notes_on_the_results": {"notes": ["Another cut of this face gives 0.52 J/m²."]}, "run_times": {"this_property": ["The learned potential PET-OMat, first guess at the structure, which DFT may not use (44 atoms): 19 s on 4 vCPUs (AMD EPYC).", "The learned potential PET-OMat, screening and relaxations of candidate slabs, 4 runs: from 2.8 min (at most 128 atoms, 1 face) to 16 min (at most 200 atoms, 7 faces) on 16 vCPUs (AMD EPYC), summing to 29 min.", "r²SCAN relaxation in a fixed cell (88 atoms, 4 k-points, cell with vacuum, 6 steps): 4 s on one H100 GPU.", "r²SCAN relaxation in a fixed cell (88 atoms, 4 k-points, cell with vacuum, 6 steps): 65 s on 16 vCPUs (Intel Xeon).", "r²SCAN single point, 5 runs: from 15 s (44 atoms, 30 k-points) to 67 s (88 atoms, 6 k-points, cell with vacuum) on 4 vCPUs, summing to 2.7 min.", "r²SCAN relaxation in a fixed cell, 6 runs (cell with vacuum): from 30 s (88 atoms, 6 k-points, 6 steps) to 58 s (132 atoms, 4 k-points, 7 steps) on 16 vCPUs (AMD EPYC), summing to 4.4 min.", "r²SCAN single point, 10 runs (cell with vacuum): from 15 s (88 atoms, 4 k-points) to 49 s (132 atoms, 12 k-points) on 16 vCPUs (AMD EPYC), summing to 5.1 min.", "r²SCAN single point with band energies, 6 runs: from 8 s (44 atoms, 12 k-points, bands at 1 k-point) to 2.0 min (132 atoms, 12 k-points, bands at 20 k-points, cell with vacuum) on 16 vCPUs (AMD EPYC), summing to 6.1 min.", "HSE06 single point with band energies (44 atoms, 12 k-points, bands at 3 k-points): 37 s on 16 vCPUs (AMD EPYC).", "HSE06 single point, 4 runs (88 atoms, 4 k-points, cell with vacuum): 83 s to 1.9 min each on 16 vCPUs (AMD EPYC), summing to 7.0 min.", "Together these used 14 vCPU-hours and 4 s of an H100.", "These runs were for 4 cuts of its faces together."]}}